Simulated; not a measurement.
{"formula": "Ru6ZnAl5", "space_group": "Immm", "property": "Bader charges", "method": {"name": "r²SCAN, with Bader's analysis of the density", "program": "our DFT code", "known_error": "In our tests on over 100 crystals, our DFT code's and VASP's mean charges of an element differed by 0.01 e in the median, and by about 0.3 e at most, in perchlorates, where our DFT code's match a calculation with all the electrons."}, "notes": ["Sites are numbered by element in the order of the structure's list, and are given only where an element's atoms differ by 0.05 e or more.", "A Bader charge is not an oxidation state: in a salt it's usually smaller, and in an alloy it also counts how the atoms share the space.", "Our own script averages the atoms' charges, and gives any maximum of the density on a bond between two like atoms of a non-metal or metalloid to those atoms.", "Electrons between the atoms, as in an electride, count as an atom's unless the density has a maximum there."], "values": {"mean_charges_e": {"Ru": -1.76, "Zn": 0.32, "Al": 2.05}, "charges_of_unlike_sites_e": {"Ru1": -1.63, "Ru2": -1.83}, "mean_basin_volumes_Å3": {"Ru": 20.6, "Zn": 10.4, "Al": 5.0}}, "structure": {"cell": {"a": 4.222, "b": 5.96, "c": 12.666}, "sites": [["Ru", "4g", 0, 0.2495, 0], ["Ru", "8l", 0, 0.2502, 0.3332], ["Zn", "2b", 0, 0.5, 0.5], ["Al", "2c", 0.5, 0.5, 0], ["Al", "4i", 0, 0, 0.1673], ["Al", "4j", 0.5, 0, 0.3336]], "relaxed_in": "r²SCAN", "starting_structure": "a calculated one from the Alexandria database"}, "ground_state": {"method": "r²SCAN", "program": "our DFT code", "energy_above_hull_meV_per_atom": 46, "magnetic_order": "none"}, "run_times": {"this_property": ["Our DFT code, r²SCAN single point with Bader charges (12 atoms, 540 k-points): 30 s on 4 vCPUs (AMD EPYC)."]}}